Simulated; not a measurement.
{"formula": "Cu2ScO4", "space_group": "I4_1/a", "property": "dielectric response", "method": {"name": "r²SCAN finite displacements for the vibrations and the Born charges, by forces and Berry phases, and PBEsol+U (U = 7 eV on Cu) perturbation theory for the electronic permittivity, at 0 K, in its magnetic order and averaged over that order's domains", "program": "dft", "known_error": "In our tests on magnetic insulators, nearly all with a U, PBEsol's electronic permittivity on its own structures was typically 17% above the measured one (17 crystals, whose mean errors ran from 5 to 40%), and in CrN, where it stood in as it does here, both permittivities were about 35% above those of one measured film."}, "notes": ["The indices and the reflectance, at normal incidence, hold well below the gap and above the vibrations, and the polarisability is by Clausius and Mossotti's relation. A single permittivity is a mean over directions, and the single index and the reflectance follow from the mean electronic permittivity. The principal indices are listed lowest first, and the birefringence is their spread.", "Tensors have x along a and y in the plane of a and b, and a Born tensor is that of the atom at its site's listed position, with a row for each direction of the field.", "The listed frequencies are harmonic, at Γ and transverse, with each degenerate set given once. Stability away from Γ wasn't calculated.", "The remaining notes are on the crystal's structure and ground state.", "r²SCAN can choose the wrong magnetic order, or give one to a crystal that really has none."], "caution": "Some of these results are doubtful; see the notes after them.", "values": {"static_permittivity": 17.2, "electronic_permittivity": 10.0, "ionic_permittivity": 7.21, "refractive_index": 3.17, "principal_refractive_indices": [2.962, 2.962, 3.542], "birefringence": 0.58, "reflectance_below_the_gap": 0.27, "electronic_polarisability_Å3_per_formula_unit": 12.4, "static_permittivity_tensor": [[15.9, 0, 0], [0, 15.9, 0], [0, 0, 20.0]], "electronic_permittivity_tensor": [[8.77, 0, 0], [0, 8.77, 0], [0, 0, 12.5]], "born_charges_e": [{"site": "Cu", "mean": 1.69, "tensor": [[2.39, 0.46, -0.37], [0.32, 0.96, 0.07], [0.06, -0.08, 1.71]]}, {"site": "Sc", "mean": 4.15, "tensor": [[4.24, -0.16, 0], [0.16, 4.24, 0], [0, 0, 3.97]]}, {"site": "O", "mean": -1.88, "tensor": [[-1.66, -0.2, 0.3], [-0.21, -2.14, -0.19], [-0.06, 0.15, -1.85]]}], "infrared_active_frequencies_cm-1": [178, 183, 189, 217, 229, 284, 374, 435, 506, 511, 610, 626], "permittivity_that_each_adds": [0.1, 0.39, 0.05, 0.24, 1.12, 1.9, 1.27, 0.38, 0.96, 0.36, 0.26, 0.18], "other_optical_frequencies_cm-1": [184, 219, 252, 258, 293, 313, 341, 356, 469, 471, 500, 502, 537, 544, 546, 614, 669], "highest_polar_longitudinal_frequency_cm-1": 644}, "structure": {"origin_choice": 2, "cell": {"a": 5.435, "c": 9.365}, "sites": [["Cu", "8c", 0, 0, 0], ["Sc", "4b", 0, 0.25, 0.625], ["O", "16f", 0.1548, 0.0547, 0.8219]], "relaxed_in": "r²SCAN", "starting_structure": "a calculated one from the Alexandria database"}, "ground_state": {"method": "r²SCAN", "program": "dft", "energy_above_hull_meV_per_atom": 5, "magnetic_order": "antiferromagnetic"}, "notes_on_the_results": {"notes": ["Perturbation theory here doesn't take r²SCAN with spin, so the electronic permittivity is PBEsol+U's, on the same structure. HSE06 gave no electronic permittivity. The response to a field didn't converge with the k-points of our usual mesh, and no finer one was run. So PBEsol stood in for HSE06, with a U of 7 eV on Cu. In our tests PBEsol+U's value was 8 to 34% above HSE06's in seven magnets, and 81% in one with a narrow gap, so it doesn't compare well with another crystal's in HSE06.", "Of the 7.21 that the ions add to the mean permittivity, 1.90 comes from the vibration at 284 cm⁻¹ (kinetic energy 47% Sc, 32% Cu and 20% O), 1.27 from that at 374 cm⁻¹ (88% O) and 1.12 from that at 229 cm⁻¹ (61% Sc and 36% Cu). The lowest vibration that adds 0.1 or more is at 183 cm⁻¹ (76% Cu and 18% Sc), and adds 0.39. The polar vibrations' mean frequency, weighted by what each adds and taken over inverse squares, is 297 cm⁻¹.", "The lowest optical vibration's kinetic energy is 82% Cu and 12% Sc, and the highest one's 90% O and 10% Cu.", "With so narrow a gap the electronic permittivity can be far off.", "The structure's symmetry forbids piezoelectricity.", "For comparison, the crystal was relaxed again and calculated wholly in PBEsol, with a U of 7 eV on Cu. Its volume there is 0.3% smaller. That gives a mean electronic permittivity of 10.25 and a static one of 17.2, with the lowest vibration at 165 cm⁻¹. That relaxation, and any run in PBEsol with phonons or Berry phases, count in this record's times, but not in its values.", "The remaining notes are on the crystal's structure and ground state.", "In its magnetic order, a distortion strains the crystal by up to 2.2% and shifts atoms by up to 0.04 Å, which is averaged out in the structure that is given.", "Without a U, the gap in r²SCAN of a compound with moments on an open d shell can be several times too narrow."]}, "run_times": {"this_property": ["r²SCAN finite-difference Γ-point phonons with their ground state (28 atoms, 168 k-points, spin-polarised): 4.4 h on 16 vCPUs (AMD EPYC).", "r²SCAN single point with Berry-phase polarisation, 85 runs (28 atoms, 168 k-points, spin-polarised): 4.1 to 10 min each on 16 vCPUs, summing to 8.5 h.", "HSE06 single point (28 atoms, 32 k-points, spin-polarised): 8.0 min on 16 vCPUs (AMD EPYC).", "HSE06 DFPT permittivity and Born charges with their ground state (28 atoms, 32 k-points, spin-polarised): 61 min on 32 vCPUs (AMD EPYC).", "PBEsol+U single point, 5 runs (28 atoms, spin-polarised): from 26 s (48 k-points) to 3.0 min (192 k-points) on 16 vCPUs, summing to 7.3 min.", "PBEsol+U search for the lowest filling of the orbitals (28 atoms, 12 k-points, spin-polarised, light settings): 55 s on 4 vCPUs (Intel Xeon).", "PBEsol+U single point with band energies, 4 runs (28 atoms, 168 k-points, spin-polarised): from 1.9 min (bands at 59 k-points) to 10 min (bands at 274 k-points) on 16 vCPUs (AMD EPYC), summing to 23 min.", "PBEsol+U DFPT permittivity and Born charges with their ground state (28 atoms, 168 k-points, 480-point k-mesh for the field's response in a reduced basis, spin-polarised): 42 min on 32 vCPUs (Intel Xeon).", "PBEsol+U relaxation (28 atoms, 80 k-points, spin-polarised, 7 steps): 5.8 min on 16 vCPUs (AMD EPYC).", "PBEsol+U DFPT Γ-point phonons, permittivity and Born charges with their ground state (28 atoms, 168 k-points, spin-polarised): 6.7 h on 32 vCPUs (AMD EPYC).", "Together these used 487 vCPU-hours."]}}